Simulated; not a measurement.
{"material": "amorphous La₀.₉Ti₀.₁O₀.₉₄N₀.₄ on 4H-SiC", "family": "amorphous insulators on GaN and silicon carbide", "design": {"channel": "4H-SiC", "host": "La", "guest": "Ti", "share": 0.1, "nitrogen": 0.3}, "what": "one periodic stack of amorphous La₀.₉Ti₀.₁O₀.₉₄N₀.₄ and 4H-SiC(0001), with two interfaces", "formula": "La35Ti4C120H24N19O44Si120", "method": "Quenched from the melt with the learned potential PET-MAD, and partly relaxed in r²SCAN with the channel's inner planes held. The barriers use this stack's line-up, HSE06 edges for the channel, and dielectric-dependent PBE0 edges for the vibrating glass. The channel is two mirrored halves, whose backs are capped with hydrogen and face each other across a gap.", "check_against_measurements": {"summary": "Barriers for holes were compared with 18 photoemission values from three groups, mostly of simple oxides on GaN. A change of insulator within one group's values was 0.63 eV off, against 1.03 eV for predicting no change, but among the metal oxides alone it was hardly better than predicting no change. Barriers for electrons failed the same check (1.6 eV off, no better than no change), and oxynitrides, the interface's own dipole and the other properties are unchecked.", "properties": {"barrier for holes": {"bar": "missed, with an error in a change of 0.63 eV, where 0.5 was allowed and predicting no change gives 1.03", "least_change_taken_as_resolved": "0.65 eV"}}, "failed": {"barrier for electrons": "an error in a change of 1.63 eV, against a bar of 0.50 and 1.60 for predicting no change"}}, "known_limit": "Against 12 measured cases on GaN and SiC, ten of this method's conduction edges were within about 0.8 eV, as often high as low. MgO's was about 3 eV too low, and that of an oxide of Al and Ti 1.5 eV too high. So a change in the barrier for electrons between insulators was no better than predicting none.", "caveats": ["By our own rule, a cell is partly crystallised if its cations' strongest Bragg peak is over half a perfect crystal's. Glassy ones have 0.15 to 0.4 of it, and some lie between.", "The hybrid's gaps of these glasses can miss those of real films by about 2 eV either way. Silica's is 9.9 eV against a measured 8.9 (Afanas'ev and Stesmans, 2000), and MgO's barriers on GaN are 2.3 eV for holes and 0.1 for electrons, against a measured 1.2 and 2.8 (Supardan and colleagues, 2019)."], "quench_ps": 13.8, "partly_crystallised": false, "strongest_bragg_peak_of_the_cations": 0.428, "barriers_ev": {"electrons": -0.236, "holes": 0.296}, "r2scan_gap_at_one_k_point_ev": 1.096, "largest_force_left_ev_angstrom": 0.584, "structure_from_learned_potential": {"lattice_angstrom": [[9.228, 5.328, 0.0], [-9.228, 5.328, 0.0], [0.0, 0.0, 48.081]], "sites_fractional": [["Si", 0.0055, 0.5029, 0.5729], ["Si", 0.1711, 0.8402, 0.5703], ["Si", 0.004, 0.0014, 0.5643], ["Si", 0.1641, 0.329, 0.5688], ["Si", 0.3375, 0.6718, 0.5703], ["Si", 0.3339, 0.1697, 0.5693], ["Si", 0.4957, 0.5014, 0.5709], ["Si", 0.6723, 0.8363, 0.5701], ["Si", 0.5015, 0.0031, 0.5712], ["Si", 0.666, 0.3367, 0.5726], ["Si", 0.8347, 0.668, 0.5724], ["Si", 0.8327, 0.1694, 0.5693], ["C", 0.1687, 0.6699, 0.558], ["C", 0.3365, 0.0033, 0.5566], ["C", 0.1696, 0.1685, 0.5547], ["C", 0.3308, 0.5008, 0.557], ["C", 0.5046, 0.8372, 0.5574], ["C", 0.5019, 0.3376, 0.5575], ["C", 0.6677, 0.6669, 0.558], ["C", 0.835, 0.0031, 0.5559], ["C", 0.6662, 0.1704, 0.5576], ["C", 0.8363, 0.5016, 0.5592], ["C", 1.0, 0.8308, 0.5566], ["C", 0.0001, 0.3359, 0.5571], ["Si", 0.1666, 0.6668, 0.5183], ["Si", 0.3342, 0.0004, 0.5177], ["Si", 0.1673, 0.167, 0.5163], ["Si", 0.333, 0.5003, 0.5178], ["Si", 0.5007, 0.834, 0.518], ["Si", 0.5009, 0.3344, 0.5181], ["Si", 0.6667, 0.6662, 0.5182], ["Si", 0.8334, 0.0004, 0.5169], ["Si", 0.6661, 0.1677, 0.5181], ["Si", 0.8338, 0.5001, 0.5188], ["Si", 0.9997, 0.8322, 0.5173], ["Si", 0.9998, 0.3345, 0.5178], ["C", 0.1667, 0.5, 0.5046], ["C", 0.3333, 0.8333, 0.5046], ["C", 0.1667, 1.0, 0.5046], ["C", 0.3333, 0.3333, 0.5046], ["C", 0.5, 0.6667, 0.5046], ["C", 0.5, 0.1667, 0.5046], ["C", 0.6667, 0.5, 0.5046], ["C", 0.8333, 0.8333, 0.5046], ["C", 0.6667, 1.0, 0.5046], ["C", 0.8333, 0.3333, 0.5046], ["C", 0.0, 0.6667, 0.5046], ["C", 0.0, 0.1667, 0.5046], ["Si", 0.1667, 0.5, 0.4652], ["Si", 0.3333, 0.8333, 0.4652], ["Si", 0.1667, 1.0, 0.4652], ["Si", 0.3333, 0.3333, 0.4652], ["Si", 0.5, 0.6667, 0.4652], ["Si", 0.5, 0.1667, 0.4652], ["Si", 0.6667, 0.5, 0.4652], ["Si", 0.8333, 0.8333, 0.4652], ["Si", 0.6667, 1.0, 0.4652], ["Si", 0.8333, 0.3333, 0.4652], ["Si", 0.0, 0.6667, 0.4652], ["Si", 0.0, 0.1667, 0.4652], ["C", 0.1667, 0.6667, 0.4521], ["C", 0.3333, 0.0, 0.4521], ["C", 0.1667, 0.1667, 0.4521], ["C", 0.3333, 0.5, 0.4521], ["C", 0.5, 0.8333, 0.4521], ["C", 0.5, 0.3333, 0.4521], ["C", 0.6667, 0.6667, 0.4521], ["C", 0.8333, 0.0, 0.4521], ["C", 0.6667, 0.1667, 0.4521], ["C", 0.8333, 0.5, 0.4521], ["C", 0.0, 0.8333, 0.4521], ["C", 0.0, 0.3333, 0.4521], ["Si", 0.1667, 0.6667, 0.4128], ["Si", 0.3333, 0.0, 0.4128], ["Si", 0.1667, 0.1667, 0.4128], ["Si", 0.3333, 0.5, 0.4128], ["Si", 0.5, 0.8333, 0.4128], ["Si", 0.5, 0.3333, 0.4128], ["Si", 0.6667, 0.6667, 0.4128], ["Si", 0.8333, 0.0, 0.4128], ["Si", 0.6667, 0.1667, 0.4128], ["Si", 0.8333, 0.5, 0.4128], ["Si", 0.0, 0.8333, 0.4128], ["Si", 0.0, 0.3333, 0.4128], ["C", 1.0, 0.5, 0.3999], ["C", 0.1667, 0.8333, 0.3999], ["C", 0.0, 0.0, 0.3999], ["C", 0.1667, 0.3333, 0.3999], ["C", 0.3333, 0.6667, 0.3999], ["C", 0.3333, 0.1667, 0.3999], ["C", 0.5, 0.5, 0.3999], ["C", 0.6667, 0.8333, 0.3999], ["C", 0.5, 1.0, 0.3999], ["C", 0.6667, 0.3333, 0.3999], ["C", 0.8333, 0.6667, 0.3999], ["C", 0.8333, 0.1667, 0.3999], ["Si", 1.0, 0.5, 0.3605], ["Si", 0.1667, 0.8333, 0.3605], ["Si", 0.0, 0.0, 0.3605], ["Si", 0.1667, 0.3333, 0.3605], ["Si", 0.3333, 0.6667, 0.3605], ["Si", 0.3333, 0.1667, 0.3605], ["Si", 0.5, 0.5, 0.3605], ["Si", 0.6667, 0.8333, 0.3605], ["Si", 0.5, 1.0, 0.3605], ["Si", 0.6667, 0.3333, 0.3605], ["Si", 0.8333, 0.6667, 0.3605], ["Si", 0.8333, 0.1667, 0.3605], ["C", 0.1667, 0.6667, 0.3474], ["C", 0.3333, 0.0, 0.3474], ["C", 0.1667, 0.1667, 0.3474], ["C", 0.3333, 0.5, 0.3474], ["C", 0.5, 0.8333, 0.3474], ["C", 0.5, 0.3333, 0.3474], ["C", 0.6667, 0.6667, 0.3474], ["C", 0.8333, 0.0, 0.3474], ["C", 0.6667, 0.1667, 0.3474], ["C", 0.8333, 0.5, 0.3474], ["C", 0.0, 0.8333, 0.3474], ["C", 0.0, 0.3333, 0.3474], ["H", 0.1667, 0.6667, 0.3251], ["H", 0.3333, 0.0, 0.3251], ["H", 0.1667, 0.1667, 0.3251], ["H", 0.3333, 0.5, 0.3251], ["H", 0.5, 0.8333, 0.3251], ["H", 0.5, 0.3333, 0.3251], ["H", 0.6667, 0.6667, 0.3251], ["H", 0.8333, 0.0, 0.3251], ["H", 0.6667, 0.1667, 0.3251], ["H", 0.8333, 0.5, 0.3251], ["H", 0.0, 0.8333, 0.3251], ["H", 0.0, 0.3333, 0.3251], ["Si", 0.9956, 0.4964, 0.9995], ["Si", 0.1698, 0.8487, 0.9965], ["Si", 0.997, 0.0013, 0.0081], ["Si", 0.1613, 0.3325, 0.007], ["Si", 0.3281, 0.6664, 0.9971], ["Si", 0.3282, 0.1736, 0.001], ["Si", 0.5012, 0.5015, 0.9992], ["Si", 0.6673, 0.8301, 0.9987], ["Si", 0.5058, 0.0006, 0.9981], ["Si", 0.6638, 0.327, 0.996], ["Si", 0.8335, 0.6637, 0.9953], ["Si", 0.8515, 0.1629, 0.9984], ["C", 0.1644, 0.6712, 0.0106], ["C", 0.3383, 0.0071, 0.0118], ["C", 0.1634, 0.1673, 0.0164], ["C", 0.3326, 0.5016, 0.0125], ["C", 0.498, 0.8295, 0.0114], ["C", 0.5002, 0.3345, 0.0125], ["C", 0.6685, 0.6657, 0.0119], ["C", 0.8275, 0.9941, 0.0151], ["C", 0.6753, 0.1654, 0.0108], ["C", 0.8299, 0.4977, 0.0113], ["C", 0.9989, 0.8332, 0.0124], ["C", 0.998, 0.335, 0.0151], ["Si", 0.1667, 0.6684, 0.051], ["Si", 0.3348, 0.0011, 0.0515], ["Si", 0.1667, 0.1668, 0.0548], ["Si", 0.3337, 0.5012, 0.0526], ["Si", 0.4993, 0.8325, 0.0514], ["Si", 0.5014, 0.3338, 0.0518], ["Si", 0.6676, 0.6662, 0.0515], ["Si", 0.831, 0.9987, 0.0536], ["Si", 0.6686, 0.1669, 0.0509], ["Si", 0.8318, 0.4995, 0.0511], ["Si", 0.9993, 0.8317, 0.0524], ["Si", 0.9987, 0.3338, 0.0535], ["C", 0.1667, 0.5, 0.0653], ["C", 0.3333, 0.8333, 0.0653], ["C", 0.1667, 1.0, 0.0653], ["C", 0.3333, 0.3333, 0.0653], ["C", 0.5, 0.6667, 0.0653], ["C", 0.5, 0.1667, 0.0653], ["C", 0.6667, 0.5, 0.0653], ["C", 0.8333, 0.8333, 0.0653], ["C", 0.6667, 1.0, 0.0653], ["C", 0.8333, 0.3333, 0.0653], ["C", 0.0, 0.6667, 0.0653], ["C", 0.0, 0.1667, 0.0653], ["Si", 0.1667, 0.5, 0.1047], ["Si", 0.3333, 0.8333, 0.1047], ["Si", 0.1667, 1.0, 0.1047], ["Si", 0.3333, 0.3333, 0.1047], ["Si", 0.5, 0.6667, 0.1047], ["Si", 0.5, 0.1667, 0.1047], ["Si", 0.6667, 0.5, 0.1047], ["Si", 0.8333, 0.8333, 0.1047], ["Si", 0.6667, 1.0, 0.1047], ["Si", 0.8333, 0.3333, 0.1047], ["Si", 0.0, 0.6667, 0.1047], ["Si", 0.0, 0.1667, 0.1047], ["C", 0.1667, 0.6667, 0.1179], ["C", 0.3333, 0.0, 0.1179], ["C", 0.1667, 0.1667, 0.1179], ["C", 0.3333, 0.5, 0.1179], ["C", 0.5, 0.8333, 0.1179], ["C", 0.5, 0.3333, 0.1179], ["C", 0.6667, 0.6667, 0.1179], ["C", 0.8333, 0.0, 0.1179], ["C", 0.6667, 0.1667, 0.1179], ["C", 0.8333, 0.5, 0.1179], ["C", 0.0, 0.8333, 0.1179], ["C", 0.0, 0.3333, 0.1179], ["Si", 0.1667, 0.6667, 0.1571], ["Si", 0.3333, 0.0, 0.1571], ["Si", 0.1667, 0.1667, 0.1571], ["Si", 0.3333, 0.5, 0.1571], ["Si", 0.5, 0.8333, 0.1571], ["Si", 0.5, 0.3333, 0.1571], ["Si", 0.6667, 0.6667, 0.1571], ["Si", 0.8333, 0.0, 0.1571], ["Si", 0.6667, 0.1667, 0.1571], ["Si", 0.8333, 0.5, 0.1571], ["Si", 0.0, 0.8333, 0.1571], ["Si", 0.0, 0.3333, 0.1571], ["C", 1.0, 0.5, 0.1701], ["C", 0.1667, 0.8333, 0.1701], ["C", 0.0, 0.0, 0.1701], ["C", 0.1667, 0.3333, 0.1701], ["C", 0.3333, 0.6667, 0.1701], ["C", 0.3333, 0.1667, 0.1701], ["C", 0.5, 0.5, 0.1701], ["C", 0.6667, 0.8333, 0.1701], ["C", 0.5, 1.0, 0.1701], ["C", 0.6667, 0.3333, 0.1701], ["C", 0.8333, 0.6667, 0.1701], ["C", 0.8333, 0.1667, 0.1701], ["Si", 1.0, 0.5, 0.2095], ["Si", 0.1667, 0.8333, 0.2095], ["Si", 0.0, 0.0, 0.2095], ["Si", 0.1667, 0.3333, 0.2095], ["Si", 0.3333, 0.6667, 0.2095], ["Si", 0.3333, 0.1667, 0.2095], ["Si", 0.5, 0.5, 0.2095], ["Si", 0.6667, 0.8333, 0.2095], ["Si", 0.5, 1.0, 0.2095], ["Si", 0.6667, 0.3333, 0.2095], ["Si", 0.8333, 0.6667, 0.2095], ["Si", 0.8333, 0.1667, 0.2095], ["C", 0.1667, 0.6667, 0.2226], ["C", 0.3333, 0.0, 0.2226], ["C", 0.1667, 0.1667, 0.2226], ["C", 0.3333, 0.5, 0.2226], ["C", 0.5, 0.8333, 0.2226], ["C", 0.5, 0.3333, 0.2226], ["C", 0.6667, 0.6667, 0.2226], ["C", 0.8333, 0.0, 0.2226], ["C", 0.6667, 0.1667, 0.2226], ["C", 0.8333, 0.5, 0.2226], ["C", 0.0, 0.8333, 0.2226], ["C", 0.0, 0.3333, 0.2226], ["H", 0.1667, 0.6667, 0.2448], ["H", 0.3333, 0.0, 0.2448], ["H", 0.1667, 0.1667, 0.2448], ["H", 0.3333, 0.5, 0.2448], ["H", 0.5, 0.8333, 0.2448], ["H", 0.5, 0.3333, 0.2448], ["H", 0.6667, 0.6667, 0.2448], ["H", 0.8333, 0.0, 0.2448], ["H", 0.6667, 0.1667, 0.2448], ["H", 0.8333, 0.5, 0.2448], ["H", 0.0, 0.8333, 0.2448], ["H", 0.0, 0.3333, 0.2448], ["N", 0.0076, 0.0294, 0.7117], ["N", 0.848, 0.6763, 0.9599], ["O", 0.3474, 0.6781, 0.6044], ["La", 0.159, 0.8757, 0.8719], ["La", 0.5201, 0.831, 0.9298], ["O", 0.4803, 0.6618, 0.8912], ["O", 0.3503, 0.0559, 0.7134], ["O", 0.5582, 0.289, 0.7676], ["O", 0.3166, 0.6518, 0.9627], ["O", 0.2188, 0.7051, 0.7266], ["N", 0.3449, 0.895, 0.9049], ["N", 0.0785, 0.367, 0.9106], ["O", 0.2875, 0.1894, 0.969], ["La", 0.4127, 0.3254, 0.8708], ["Ti", 0.9479, 0.8925, 0.6833], ["N", 0.9246, 0.1571, 0.9663], ["N", 0.0913, 0.0006, 0.6565], ["O", 0.5538, 0.7955, 0.7211], ["La", 0.8568, 0.1496, 0.716], ["La", 0.1865, 0.2257, 0.6848], ["O", 0.6959, 0.8513, 0.6038], ["La", 0.9572, 0.0477, 0.6234], ["La", 0.3579, 0.0648, 0.6375], ["O", 0.831, 0.1604, 0.603], ["O", 0.7348, 0.1021, 0.7647], ["La", 0.3825, 0.0907, 0.9382], ["N", 0.2072, 0.3623, 0.851], ["O", 0.4356, 0.2967, 0.6632], ["La", 0.0664, 0.6133, 0.7941], ["La", 0.8188, 0.4788, 0.8583], ["La", 0.6416, 0.4829, 0.933], ["La", 0.4027, 0.8788, 0.6975], ["La", 0.2252, 0.5576, 0.8774], ["La", 0.8248, 0.1661, 0.8162], ["N", 0.5692, 0.0128, 0.8268], ["N", 0.6376, 0.3321, 0.8905], ["N", 0.8401, 0.3858, 0.7955], ["O", 0.3753, 0.3149, 0.918], ["N", 0.0815, 0.358, 0.7114], ["O", 0.1809, 0.0236, 0.7814], ["Ti", 0.7288, 0.2798, 0.7652], ["La", 0.0008, 0.1706, 0.8787], ["O", 0.6886, 0.8436, 0.965], ["O", 0.0065, 0.7634, 0.694], ["La", 0.2848, 0.5333, 0.7357], ["O", 0.635, 0.5545, 0.7093], ["O", 0.0101, 0.6259, 0.8902], ["O", 0.0415, 0.9854, 0.9021], ["La", 0.0376, 0.7102, 0.6392], ["Ti", 0.4051, 0.8242, 0.8225], ["La", 0.3462, 0.462, 0.8083], ["La", 0.2338, 0.4821, 0.6332], ["O", 0.4817, 0.5044, 0.6048], ["O", 0.2302, 0.7214, 0.8414], ["O", 0.4843, 0.5649, 0.7654], ["La", 0.969, 0.9012, 0.8062], ["N", 0.1663, 0.8815, 0.9619], ["Ti", 0.6032, 0.6989, 0.6929], ["O", 0.6626, 0.3408, 0.607], ["O", 0.3211, 0.1713, 0.6024], ["O", 0.5008, 0.0037, 0.6052], ["La", 0.5711, 0.0931, 0.8743], ["O", 0.8685, 0.9864, 0.839], ["O", 0.965, 0.7199, 0.8297], ["O", 0.8381, 0.4891, 0.6626], ["N", 0.7841, 0.3386, 0.7288], ["O", 0.5057, 0.992, 0.9641], ["O", 0.3474, 0.8475, 0.7875], ["La", 0.6999, 0.566, 0.7574], ["O", 0.0222, 0.2506, 0.6537], ["O", 0.9649, 0.6803, 0.7569], ["N", 0.6479, 0.312, 0.9608], ["La", 0.2388, 0.3759, 0.946], ["N", 0.4491, 0.6215, 0.6681], ["La", 0.1327, 0.9147, 0.7375], ["La", 0.5414, 0.8485, 0.6367], ["O", 0.9926, 0.4707, 0.966], ["O", 0.0206, 0.505, 0.6075], ["La", 0.6477, 0.7455, 0.8553], ["La", 0.9789, 0.5427, 0.7096], ["La", 0.5838, 0.8303, 0.7712], ["O", 0.6019, 0.5215, 0.8438], ["O", 0.719, 0.0354, 0.906], ["La", 0.1008, 0.6742, 0.9373], ["O", 0.1508, 0.3027, 0.6022], ["N", 0.4854, 0.7073, 0.8192], ["O", 0.4885, 0.5061, 0.9656], ["O", 0.8398, 0.2644, 0.8575], ["La", 0.8324, 0.2576, 0.9351], ["La", 0.5622, 0.27, 0.7015], ["La", 0.7989, 0.2792, 0.6403], ["O", 0.7768, 0.8026, 0.7758], ["La", 0.406, 0.0987, 0.8017], ["O", 0.2864, 0.8087, 0.6555], ["La", 0.9447, 0.9251, 0.9465], ["La", 0.626, 0.5127, 0.6393], ["N", 0.7549, 0.8305, 0.6686], ["O", 0.1911, 0.4939, 0.7805], ["N", 0.608, 0.1049, 0.6728], ["O", 0.1709, 0.8559, 0.6038], ["O", 0.8415, 0.6733, 0.6066], ["N", 0.3451, 0.0977, 0.8483]]}, "structure_after_r2scan": {"lattice_angstrom": [[9.228, 5.328, 0.0], [-9.228, 5.328, 0.0], [0.0, 0.0, 48.081]], "sites_fractional": [["Si", 0.0023, 0.5007, 0.5724], ["Si", 0.1705, 0.8358, 0.5708], ["Si", 0.0003, 0.9976, 0.5586], ["Si", 0.1675, 0.3366, 0.569], ["Si", 0.3384, 0.6693, 0.5707], ["Si", 0.3313, 0.1653, 0.5704], ["Si", 0.4977, 0.5004, 0.5706], ["Si", 0.6732, 0.8336, 0.5698], ["Si", 0.5029, 0.9999, 0.5715], ["Si", 0.6644, 0.3323, 0.5721], ["Si", 0.8286, 0.6619, 0.5719], ["Si", 0.8349, 0.1688, 0.5688], ["C", 0.1686, 0.6678, 0.5582], ["C", 0.3358, 0.0008, 0.5574], ["C", 0.1672, 0.1678, 0.5557], ["C", 0.3336, 0.5013, 0.5566], ["C", 0.505, 0.8352, 0.5575], ["C", 0.4987, 0.3329, 0.5579], ["C", 0.667, 0.6652, 0.5571], ["C", 0.8344, 0.0014, 0.5551], ["C", 0.6669, 0.1675, 0.5576], ["C", 0.8337, 0.4987, 0.5586], ["C", 0.9988, 0.8289, 0.5572], ["C", 0.0008, 0.3358, 0.5568], ["Si", 0.1673, 0.6666, 0.5185], ["Si", 0.3349, 0.0001, 0.5181], ["Si", 0.1679, 0.1681, 0.5162], ["Si", 0.3334, 0.5009, 0.5177], ["Si", 0.5004, 0.8332, 0.5182], ["Si", 0.5004, 0.3331, 0.5183], ["Si", 0.666, 0.6654, 0.518], ["Si", 0.8322, 0.0002, 0.516], ["Si", 0.6663, 0.1674, 0.5182], ["Si", 0.8328, 0.499, 0.5187], ["Si", 0.9994, 0.8307, 0.5168], ["Si", 0.0, 0.3351, 0.5178], ["C", 0.1667, 0.5, 0.5046], ["C", 0.3333, 0.8333, 0.5046], ["C", 0.1667, 1.0, 0.5046], ["C", 0.3333, 0.3333, 0.5046], ["C", 0.5, 0.6667, 0.5046], ["C", 0.5, 0.1667, 0.5046], ["C", 0.6667, 0.5, 0.5046], ["C", 0.8333, 0.8333, 0.5046], ["C", 0.6667, 1.0, 0.5046], ["C", 0.8333, 0.3333, 0.5046], ["C", 0.0, 0.6667, 0.5046], ["C", 0.0, 0.1667, 0.5046], ["Si", 0.1667, 0.5, 0.4652], ["Si", 0.3333, 0.8333, 0.4652], ["Si", 0.1667, 1.0, 0.4652], ["Si", 0.3333, 0.3333, 0.4652], ["Si", 0.5, 0.6667, 0.4652], ["Si", 0.5, 0.1667, 0.4652], ["Si", 0.6667, 0.5, 0.4652], ["Si", 0.8333, 0.8333, 0.4652], ["Si", 0.6667, 1.0, 0.4652], ["Si", 0.8333, 0.3333, 0.4652], ["Si", 0.0, 0.6667, 0.4652], ["Si", 0.0, 0.1667, 0.4652], ["C", 0.1667, 0.6667, 0.4521], ["C", 0.3333, 0.0, 0.4521], ["C", 0.1667, 0.1667, 0.4521], ["C", 0.3333, 0.5, 0.4521], ["C", 0.5, 0.8333, 0.4521], ["C", 0.5, 0.3333, 0.4521], ["C", 0.6667, 0.6667, 0.4521], ["C", 0.8333, 0.0, 0.4521], ["C", 0.6667, 0.1667, 0.4521], ["C", 0.8333, 0.5, 0.4521], ["C", 0.0, 0.8333, 0.4521], ["C", 0.0, 0.3333, 0.4521], ["Si", 0.1667, 0.6667, 0.4128], ["Si", 0.3333, 0.0, 0.4128], ["Si", 0.1667, 0.1667, 0.4128], ["Si", 0.3333, 0.5, 0.4128], ["Si", 0.5, 0.8333, 0.4128], ["Si", 0.5, 0.3333, 0.4128], ["Si", 0.6667, 0.6667, 0.4128], ["Si", 0.8333, 0.0, 0.4128], ["Si", 0.6667, 0.1667, 0.4128], ["Si", 0.8333, 0.5, 0.4128], ["Si", 0.0, 0.8333, 0.4128], ["Si", 0.0, 0.3333, 0.4128], ["C", 1.0, 0.5, 0.3999], ["C", 0.1667, 0.8333, 0.3999], ["C", 0.0, 0.0, 0.3999], ["C", 0.1667, 0.3333, 0.3999], ["C", 0.3333, 0.6667, 0.3999], ["C", 0.3333, 0.1667, 0.3999], ["C", 0.5, 0.5, 0.3999], ["C", 0.6667, 0.8333, 0.3999], ["C", 0.5, 1.0, 0.3999], ["C", 0.6667, 0.3333, 0.3999], ["C", 0.8333, 0.6667, 0.3999], ["C", 0.8333, 0.1667, 0.3999], ["Si", 1.0, 0.5, 0.3605], ["Si", 0.1667, 0.8333, 0.3605], ["Si", 0.0, 0.0, 0.3605], ["Si", 0.1667, 0.3333, 0.3605], ["Si", 0.3333, 0.6667, 0.3605], ["Si", 0.3333, 0.1667, 0.3605], ["Si", 0.5, 0.5, 0.3605], ["Si", 0.6667, 0.8333, 0.3605], ["Si", 0.5, 1.0, 0.3605], ["Si", 0.6667, 0.3333, 0.3605], ["Si", 0.8333, 0.6667, 0.3605], ["Si", 0.8333, 0.1667, 0.3605], ["C", 0.1667, 0.6667, 0.3474], ["C", 0.3333, 0.0, 0.3474], ["C", 0.1667, 0.1667, 0.3474], ["C", 0.3333, 0.5, 0.3474], ["C", 0.5, 0.8333, 0.3474], ["C", 0.5, 0.3333, 0.3474], ["C", 0.6667, 0.6667, 0.3474], ["C", 0.8333, 0.0, 0.3474], ["C", 0.6667, 0.1667, 0.3474], ["C", 0.8333, 0.5, 0.3474], ["C", 0.0, 0.8333, 0.3474], ["C", 0.0, 0.3333, 0.3474], ["H", 0.1667, 0.6667, 0.3251], ["H", 0.3333, 0.0, 0.3251], ["H", 0.1667, 0.1667, 0.3251], ["H", 0.3333, 0.5, 0.3251], ["H", 0.5, 0.8333, 0.3251], ["H", 0.5, 0.3333, 0.3251], ["H", 0.6667, 0.6667, 0.3251], ["H", 0.8333, 0.0, 0.3251], ["H", 0.6667, 0.1667, 0.3251], ["H", 0.8333, 0.5, 0.3251], ["H", 0.0, 0.8333, 0.3251], ["H", 0.0, 0.3333, 0.3251], ["Si", 0.9934, 0.4937, 0.0002], ["Si", 0.1687, 0.8469, 0.9965], ["Si", 0.9969, 0.0148, 0.0058], ["Si", 0.1366, 0.309, 0.0036], ["Si", 0.3261, 0.6613, 0.9971], ["Si", 0.3272, 0.1724, 0.0013], ["Si", 0.498, 0.4997, 0.9985], ["Si", 0.6699, 0.833, 0.9993], ["Si", 0.5047, 0.9982, 0.9984], ["Si", 0.6639, 0.329, 0.9965], ["Si", 0.8324, 0.6634, 0.9957], ["Si", 0.8506, 0.1662, 0.0026], ["C", 0.1628, 0.6698, 0.0103], ["C", 0.3379, 0.0057, 0.0115], ["C", 0.1662, 0.1662, 0.0176], ["C", 0.322, 0.4909, 0.0102], ["C", 0.4967, 0.8271, 0.0113], ["C", 0.4998, 0.3345, 0.0123], ["C", 0.6657, 0.6648, 0.0117], ["C", 0.8245, 0.9938, 0.0164], ["C", 0.6724, 0.1652, 0.011], ["C", 0.8296, 0.4983, 0.0117], ["C", 0.9973, 0.839, 0.0107], ["C", 0.9954, 0.338, 0.0171], ["Si", 0.1663, 0.668, 0.0509], ["Si", 0.3345, 0.0007, 0.0515], ["Si", 0.1673, 0.1668, 0.0549], ["Si", 0.3303, 0.4974, 0.0514], ["Si", 0.499, 0.8316, 0.0513], ["Si", 0.5011, 0.334, 0.0516], ["Si", 0.6667, 0.6658, 0.0513], ["Si", 0.8308, 0.9982, 0.0542], ["Si", 0.6685, 0.1669, 0.0514], ["Si", 0.8317, 0.4996, 0.0512], ["Si", 0.999, 0.8341, 0.0516], ["Si", 0.9991, 0.3348, 0.0544], ["C", 0.1667, 0.5, 0.0653], ["C", 0.3333, 0.8333, 0.0653], ["C", 0.1667, 1.0, 0.0653], ["C", 0.3333, 0.3333, 0.0653], ["C", 0.5, 0.6667, 0.0653], ["C", 0.5, 0.1667, 0.0653], ["C", 0.6667, 0.5, 0.0653], ["C", 0.8333, 0.8333, 0.0653], ["C", 0.6667, 1.0, 0.0653], ["C", 0.8333, 0.3333, 0.0653], ["C", 0.0, 0.6667, 0.0653], ["C", 0.0, 0.1667, 0.0653], ["Si", 0.1667, 0.5, 0.1047], ["Si", 0.3333, 0.8333, 0.1047], ["Si", 0.1667, 1.0, 0.1047], ["Si", 0.3333, 0.3333, 0.1047], ["Si", 0.5, 0.6667, 0.1047], ["Si", 0.5, 0.1667, 0.1047], ["Si", 0.6667, 0.5, 0.1047], ["Si", 0.8333, 0.8333, 0.1047], ["Si", 0.6667, 1.0, 0.1047], ["Si", 0.8333, 0.3333, 0.1047], ["Si", 0.0, 0.6667, 0.1047], ["Si", 0.0, 0.1667, 0.1047], ["C", 0.1667, 0.6667, 0.1179], ["C", 0.3333, 0.0, 0.1179], ["C", 0.1667, 0.1667, 0.1179], ["C", 0.3333, 0.5, 0.1179], ["C", 0.5, 0.8333, 0.1179], ["C", 0.5, 0.3333, 0.1179], ["C", 0.6667, 0.6667, 0.1179], ["C", 0.8333, 0.0, 0.1179], ["C", 0.6667, 0.1667, 0.1179], ["C", 0.8333, 0.5, 0.1179], ["C", 0.0, 0.8333, 0.1179], ["C", 0.0, 0.3333, 0.1179], ["Si", 0.1667, 0.6667, 0.1571], ["Si", 0.3333, 0.0, 0.1571], ["Si", 0.1667, 0.1667, 0.1571], ["Si", 0.3333, 0.5, 0.1571], ["Si", 0.5, 0.8333, 0.1571], ["Si", 0.5, 0.3333, 0.1571], ["Si", 0.6667, 0.6667, 0.1571], ["Si", 0.8333, 0.0, 0.1571], ["Si", 0.6667, 0.1667, 0.1571], ["Si", 0.8333, 0.5, 0.1571], ["Si", 0.0, 0.8333, 0.1571], ["Si", 0.0, 0.3333, 0.1571], ["C", 1.0, 0.5, 0.1701], ["C", 0.1667, 0.8333, 0.1701], ["C", 0.0, 0.0, 0.1701], ["C", 0.1667, 0.3333, 0.1701], ["C", 0.3333, 0.6667, 0.1701], ["C", 0.3333, 0.1667, 0.1701], ["C", 0.5, 0.5, 0.1701], ["C", 0.6667, 0.8333, 0.1701], ["C", 0.5, 1.0, 0.1701], ["C", 0.6667, 0.3333, 0.1701], ["C", 0.8333, 0.6667, 0.1701], ["C", 0.8333, 0.1667, 0.1701], ["Si", 1.0, 0.5, 0.2095], ["Si", 0.1667, 0.8333, 0.2095], ["Si", 0.0, 0.0, 0.2095], ["Si", 0.1667, 0.3333, 0.2095], ["Si", 0.3333, 0.6667, 0.2095], ["Si", 0.3333, 0.1667, 0.2095], ["Si", 0.5, 0.5, 0.2095], ["Si", 0.6667, 0.8333, 0.2095], ["Si", 0.5, 1.0, 0.2095], ["Si", 0.6667, 0.3333, 0.2095], ["Si", 0.8333, 0.6667, 0.2095], ["Si", 0.8333, 0.1667, 0.2095], ["C", 0.1667, 0.6667, 0.2226], ["C", 0.3333, 0.0, 0.2226], ["C", 0.1667, 0.1667, 0.2226], ["C", 0.3333, 0.5, 0.2226], ["C", 0.5, 0.8333, 0.2226], ["C", 0.5, 0.3333, 0.2226], ["C", 0.6667, 0.6667, 0.2226], ["C", 0.8333, 0.0, 0.2226], ["C", 0.6667, 0.1667, 0.2226], ["C", 0.8333, 0.5, 0.2226], ["C", 0.0, 0.8333, 0.2226], ["C", 0.0, 0.3333, 0.2226], ["H", 0.1667, 0.6667, 0.2448], ["H", 0.3333, 0.0, 0.2448], ["H", 0.1667, 0.1667, 0.2448], ["H", 0.3333, 0.5, 0.2448], ["H", 0.5, 0.8333, 0.2448], ["H", 0.5, 0.3333, 0.2448], ["H", 0.6667, 0.6667, 0.2448], ["H", 0.8333, 0.0, 0.2448], ["H", 0.6667, 0.1667, 0.2448], ["H", 0.8333, 0.5, 0.2448], ["H", 0.0, 0.8333, 0.2448], ["H", 0.0, 0.3333, 0.2448], ["N", 0.0011, 0.0094, 0.7112], ["N", 0.8491, 0.6701, 0.96], ["O", 0.3516, 0.6726, 0.6045], ["La", 0.1737, 0.8646, 0.8736], ["La", 0.5289, 0.8229, 0.9317], ["O", 0.4911, 0.6493, 0.894], ["O", 0.3316, 0.0081, 0.7122], ["O", 0.5345, 0.2445, 0.7648], ["O", 0.3202, 0.651, 0.9624], ["O", 0.1913, 0.6701, 0.7274], ["N", 0.3594, 0.8897, 0.9053], ["N", 0.0747, 0.3546, 0.9108], ["O", 0.2888, 0.1846, 0.9686], ["La", 0.4302, 0.3072, 0.8708], ["Ti", 0.9326, 0.8752, 0.6825], ["N", 0.9957, 0.1743, 0.9766], ["N", 0.0765, 0.9796, 0.6548], ["O", 0.5148, 0.7429, 0.7224], ["La", 0.8427, 0.118, 0.7145], ["La", 0.1774, 0.211, 0.6842], ["O", 0.7097, 0.8541, 0.6029], ["La", 0.0085, 0.0762, 0.6189], ["La", 0.3449, 0.0322, 0.6372], ["O", 0.84, 0.1544, 0.6022], ["O", 0.7104, 0.0595, 0.7624], ["La", 0.3924, 0.087, 0.9382], ["N", 0.2157, 0.3331, 0.8534], ["O", 0.4227, 0.2597, 0.6626], ["La", 0.0416, 0.571, 0.7912], ["La", 0.8343, 0.4607, 0.8623], ["La", 0.6537, 0.4824, 0.933], ["La", 0.3754, 0.8275, 0.6959], ["La", 0.2427, 0.5357, 0.8772], ["La", 0.8184, 0.1287, 0.8138], ["N", 0.5671, 0.9578, 0.8249], ["N", 0.6579, 0.297, 0.8953], ["N", 0.8205, 0.3431, 0.7916], ["O", 0.3814, 0.3031, 0.9167], ["N", 0.0659, 0.3333, 0.7099], ["O", 0.1668, 0.9787, 0.7819], ["Ti", 0.7062, 0.2365, 0.7626], ["La", 0.9996, 0.1483, 0.879], ["O", 0.7075, 0.8618, 0.9661], ["O", 0.9801, 0.7379, 0.6926], ["La", 0.26, 0.4986, 0.738], ["O", 0.6074, 0.5117, 0.7092], ["O", 0.0013, 0.6281, 0.8938], ["O", 0.057, 0.9769, 0.9016], ["La", 0.0056, 0.6889, 0.6386], ["Ti", 0.3896, 0.7756, 0.8234], ["La", 0.314, 0.4027, 0.8084], ["La", 0.2135, 0.4988, 0.637], ["O", 0.4941, 0.5065, 0.6042], ["O", 0.2256, 0.701, 0.8452], ["O", 0.4601, 0.5227, 0.7665], ["La", 0.9538, 0.855, 0.807], ["N", 0.1714, 0.8746, 0.9613], ["Ti", 0.5789, 0.6603, 0.6943], ["O", 0.6566, 0.3277, 0.6063], ["O", 0.3021, 0.1555, 0.6036], ["O", 0.5046, 0.9981, 0.6056], ["La", 0.5819, 0.0683, 0.8735], ["O", 0.8726, 0.9597, 0.8397], ["O", 0.9569, 0.669, 0.8262], ["O", 0.8217, 0.4577, 0.6613], ["N", 0.7656, 0.2999, 0.7262], ["O", 0.5148, 0.993, 0.9643], ["O", 0.3299, 0.7879, 0.7875], ["La", 0.6745, 0.5235, 0.758], ["O", 0.0127, 0.2273, 0.6522], ["O", 0.9377, 0.6447, 0.7557], ["N", 0.6534, 0.3134, 0.9611], ["La", 0.2525, 0.3694, 0.944], ["N", 0.4341, 0.5922, 0.6673], ["La", 0.1148, 0.8795, 0.7369], ["La", 0.5592, 0.8318, 0.6369], ["O", 0.9895, 0.4562, 0.9669], ["O", 0.0101, 0.5001, 0.6068], ["La", 0.6461, 0.7263, 0.8558], ["La", 0.956, 0.5128, 0.7082], ["La", 0.5634, 0.7919, 0.7721], ["O", 0.6407, 0.5139, 0.8533], ["O", 0.7356, 0.0315, 0.9081], ["La", 0.1095, 0.662, 0.9385], ["O", 0.1644, 0.3242, 0.6025], ["N", 0.4504, 0.6421, 0.8241], ["O", 0.496, 0.5068, 0.9645], ["O", 0.8386, 0.2338, 0.8541], ["La", 0.827, 0.2542, 0.934], ["La", 0.5385, 0.2249, 0.702], ["La", 0.7757, 0.2462, 0.6391], ["O", 0.7511, 0.7581, 0.7792], ["La", 0.3969, 0.0523, 0.8007], ["O", 0.2344, 0.7299, 0.6561], ["La", 0.9669, 0.9115, 0.9461], ["La", 0.6005, 0.4755, 0.6401], ["N", 0.7304, 0.8081, 0.6727], ["O", 0.1561, 0.4307, 0.7815], ["N", 0.5781, 0.0593, 0.67], ["O", 0.1636, 0.8451, 0.6043], ["O", 0.8296, 0.6609, 0.6058], ["N", 0.3665, 0.0826, 0.8468]]}, "definitions": "The barrier for holes is the channel's valence edge less the insulator's, and that for electrons is the insulator's conduction edge less the channel's. By our own rule, the glass's valence edge passes over one filled level for every 20 anions, which in oxides usually puts it 0.2 to 0.7 eV under the highest, and with nitrogen can put it further. Its conduction edge passes over up to as many empty levels that are spread over fewer than ten atoms.", "run_times": ["r²SCAN and HSE06 on the channel's crystal (8 atoms): 8 s on 16 vCPUs (Intel Xeon).", "melt, quench and vibrations of the glass with PET-MAD, 6 runs (94 atoms): 1,612 to 3,004 s each on 4 vCPUs (AMD EPYC).", "r²SCAN relaxation of the glass in the DFT code, 6 runs (94 atoms): 431 to 1,083 s each on 16 vCPUs (Intel Xeon).", "levels of the glass in the DFT code, once with HSE06 and twice with dielectric-dependent PBE0, 6 runs (94 atoms): 451 to 724 s each on 16 vCPUs (Intel Xeon).", "melt and quench of the insulator on the channel with PET-MAD, 10 runs (270 atoms): 1,192 to 2,024 s each on 16 vCPUs (AMD EPYC).", "r²SCAN relaxation of the stack in the DFT code, 10 runs (366 atoms): 416 to 1,172 s each on 16 vCPUs (Intel Xeon)."]}